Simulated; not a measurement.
{"film": "amorphous In–Ga–Zn oxide (In:Ga:Zn = 3:1:2)", "defect": "one added H", "method": "Plane-wave PAW DFT in VASP 6.6.1, with the potentials In_d, Ga_d_GW, Zn, O and H, at 450 eV, in a periodic amorphous cell of about 72 metal atoms, made self-consistent at the one k-point (¼, ¼, ¼). Each run begins with a rough one in PBEsol, which in a charged cell gives a BRMIX warning, as it starts from neutral atoms. Every run is a single point at a structure that r²SCAN relaxed in our DFT code, in a cell that a learned potential had quenched. A defect's structure is a minimum from a search about one site. It needn't be the lowest there, nor its charge the stable one. The cell has one defect for about 100 O, and a uniform background cancels any charge. Its O are matched to the perfect film's by the least movement, which also names any vacant site, and a distance from the defect is from the nearest of that site and its H. r²SCAN and LAK are meta-GGAs, and HSE06 is a screened hybrid. A quadrupole coupling, as NMR sees it, is C_Q = eQV_zz/h, where V_zz is the largest principal value in size of the electric field gradient at the nucleus, with the atoms at rest and no spin. η is that tensor's asymmetry, from 0 to 1, and near 1 the sign of C_Q means little. Q is 2.85783 for ²H, −25.58 for ¹⁷O, 772 for ¹¹⁵In, 107 for ⁷¹Ga and 122 for ⁶⁷Zn, in mb (Pyykkö, Mol. Phys. 116, 1328, 2018), the last good to 8%. The cores are frozen, so their polarisation is left out. The atoms described are any H, any hydroxyl's O, the nearest metal to any H on metal and, where electrons are trapped, the nearby metal or pair of metals whose spheres gain most s electrons in r²SCAN. Beside an H, those must also match the metals that hold the electrons in our DFT code. If that leaves no O or no metal, the most changed one is added, which is that within 4 Å whose 1s level the defect moves most, up or down. In, Ga and Zn count as bonded to O within 2.65, 2.35 and 2.5 Å, and to H within 2.45, 2.2 and 2.25, and H to O within 1.3.", "film's_making": "The film is modelled by 7 cubic, periodic and stoichiometric cells of 168 atoms, with no surface and no hydrogen of their own. A learned potential cooled each from a melt, at 10 K/ps from 1,900 to 700 K, at no pressure. 1 more of this film's cells was dropped for beginning to crystallise. r²SCAN relaxed the cells to zero pressure, though a cube keeps a shear stress of about 1 GPa, and aged them: it put a vacancy (neutral, and +2) or a proton at each O, or a hydride beside each metal atom, relaxed, undid that and relaxed again, and kept any form that was over 0.04 eV lower with no O–O or metal–metal bond. A wider search can still find lower ones. A sputtered or ALD film isn't made so, and its structure may differ.", "known_errors": "Against PySCF's r²SCAN with all electrons in 11 small molecules, the gradients at In, Ga and Zn were on average 10 to 12% too small with the usual potentials, and 2 to 4% with semicore ones, which free the next s and p shells. With either they were about 4% too small at O, and 3% too large at H. In four cells of amorphous InGaZnO₄, semicore potentials raised In's by 10%, Ga's by 9% and Zn's by 4%. No value here is corrected for that. In five defects' cells with the usual potentials, a cutoff of 600 eV or four k-points moved an element's in r²SCAN by under 1% on average. No larger cell was tried, and no second code has repeated a film.", "lab_check": "Against seven measured couplings of Zn, Ga and O in crystalline oxides and hydroxides, r²SCAN's median miss was 20%, which misses our bar of 15%, LAK's 20% and HSE06's 18%. r²SCAN's were 20 to 26% too small at three Ga, 43% at the one Zn, and up to 17% too large at three O. With semicore potentials, which we tried afterwards, its median miss was 18%. We found none at In or H, or in a film.", "series": "Quadrupole couplings: added H atoms in amorphous In–Ga–Zn oxide (In:Ga:Zn = 3:1:2)", "cell": {"name": "cell 4, site 139", "atoms_with_no_defect": "In36 Ga12 Zn24 O96", "side_Å": 12.93, "film's_density_g/cm³": 6.19}, "charge": "+1", "hydrogen_is": "a hydroxyl", "atoms_within_4_Å_of_the_defect_or_described_below,_by_their_numbers_in_this_cell,_xyz_in_Å": "H 168: 0.00 0.00 0.00; O 81: -0.56 0.08 0.81; O 159: 1.16 -0.93 -1.08; Zn 56: 0.61 -0.96 1.93; Ga 46: -0.63 1.80 1.65; O 101: 2.43 -0.66 1.21; Ga 44: 2.71 0.18 -0.64; Zn 62: -2.43 -0.84 -1.19; O 100: -1.62 0.62 -2.24; O 85: 1.77 1.59 -1.57; O 79: 0.62 2.74 0.69; In 9: 0.76 0.42 -2.91; O 139: 0.49 -2.81 1.10; Ga 42: 1.73 -2.51 -0.24; O 102: -1.65 -2.61 -1.27; O 83: -2.28 2.32 1.04; In 14: -2.52 2.09 -1.04; Zn 60: -0.03 -2.67 -2.51; O 125: -3.74 -0.22 0.18; Zn 64: -1.32 -3.49 0.55; Ga 40: 2.47 2.76 0.83; O 111: -2.07 -0.24 3.21; Zn 52: -3.21 -1.14 1.82; O 144: 0.03 1.93 3.36; O 167: 3.69 1.51 0.25", "about_this_form": ["A wider search in r²SCAN has since found a lower form at this site and charge."], "nuclei": [{"nucleus": "²H of atom 168", "is": "a hydroxyl's H", "neighbours_(and_how_many_O_each_metal_has)": "nearest O at 0.988 and 1.84 Å; its O has Ga at 1.91 Å (4 O), Zn at 1.92 Å (4 O)", "C_Q_MHz": {"r²SCAN": 0.229, "LAK": 0.228, "HSE06": 0.231}, "η": {"r²SCAN": 0.04, "LAK": 0.04, "HSE06": 0.04}}, {"nucleus": "¹⁷O of atom 81", "is": "a hydroxyl's O", "neighbours_(and_how_many_O_each_metal_has)": "Ga at 1.91 Å (4 O), Zn at 1.92 Å (4 O); H at 0.988 Å", "from_the_defect_Å": 0.99, "in_the_perfect_film": "Ga at 1.88 Å (4 O), Zn at 1.90 Å (4 O), Zn at 1.95 Å (4 O), Zn at 2.10 Å (4 O)", "moved_from_there_Å": 0.4, "in_the_perfect_film_in_r²SCAN": {"C_Q_MHz": 3.18, "η": 0.97}, "C_Q_MHz": {"r²SCAN": -5.32, "LAK": -5.52, "HSE06": -5.41}, "η": {"r²SCAN": 0.32, "LAK": 0.27, "HSE06": 0.33}}, {"nucleus": "⁷¹Ga of atom 46", "is": "the most changed metal within 4 Å", "neighbours": "O at 1.83, 1.84, 1.84 and 1.91 Å; nearest metal Zn at 3.03 Å", "from_the_defect_Å": 2.52, "in_the_perfect_film": "O at 1.82, 1.83, 1.84 and 1.88 Å; nearest metal Zn at 3.01 Å", "moved_from_there_Å": 0.12, "in_the_perfect_film_in_r²SCAN": {"C_Q_MHz": -13.4, "η": 0.24}, "C_Q_MHz": {"r²SCAN": -14.8, "LAK": -15.0, "HSE06": -15.4}, "η": {"r²SCAN": 0.78, "LAK": 0.8, "HSE06": 0.79}}], "other_atoms_within_4_Å": {"columns": "the atom (and its neighbours), its distance from the defect in Å, C_Q in MHz in the perfect film in r²SCAN, the same here in r²SCAN, LAK and HSE06, and η here in r²SCAN", "rows": ["O 159 (InGa2, was InGa2Zn) 1.84 4.27 4.32 4.11 4.46 0.71", "Zn 56 (4 O) 2.24 24.5 19.0 19.3 -19.5 0.99", "O 101 (Ga2Zn) 2.79 4.10 4.07 3.84 4.21 0.70", "Ga 44 (5 O) 2.79 -13.1 -16.2 -16.2 -16.7 0.27", "Zn 62 (4 O) 2.83 12.9 16.0 16.3 16.4 0.70", "O 100 (In3Zn, was In2Zn) 2.83 -4.84 -3.14 -2.95 -3.37 0.89", "O 85 (In2Ga) 2.85 5.08 4.30 4.00 4.50 0.22", "O 79 (Ga2Zn) 2.89 5.62 5.69 5.31 5.89 0.31", "In 9 (6 O) 3.03 -151 -287 -286 -301 0.87", "O 139 (InGaZn2) 3.06 2.70 2.52 2.37 2.60 0.57", "Ga 42 (4 O) 3.06 -14.2 -10.8 11.1 -11.2 0.98", "O 102 (InZn3) 3.33 3.37 -2.12 -1.98 -2.25 0.75", "O 83 (InGaZn) 3.42 5.18 5.82 5.46 6.08 0.77", "In 14 (4 O, was 5 O) 3.44 198 106 105 113 0.10", "Zn 60 (4 O) 3.67 23.0 21.1 21.4 21.6 0.94", "O 125 (InZn3, was In2Zn2) 3.75 -2.70 1.98 1.84 1.99 0.14", "Zn 64 (4 O) 3.77 -19.2 -17.8 18.1 -18.6 0.99", "Ga 40 (4 O) 3.80 9.6 12.2 12.2 12.7 0.52", "O 111 (GaZn2) 3.82 -2.22 2.06 1.97 2.13 0.88", "Zn 52 (4 O) 3.86 -22.4 -18.8 -19.1 -19.6 0.61", "O 144 (InGa2) 3.87 4.64 -4.74 -4.42 -4.95 0.91", "O 167 (Ga2Zn) 4.00 4.89 4.65 4.34 4.82 0.59"]}, "run_times": ["r²SCAN ground state, with core levels and field gradients, in VASP, 2 runs (168 to 169 atoms): 590 to 1,009 s each on 16 vCPUs (AMD EPYC, Intel Xeon).", "LAK ground state, with core levels and field gradients, in VASP (169 atoms): 610 s on 16 vCPUs (Intel Xeon).", "HSE06 ground state, with core levels and field gradients, in VASP (169 atoms): 3,577 s on 16 vCPUs (AMD EPYC)."]}